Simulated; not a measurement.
{"formula": "Rb4Ac3NpTe8", "space_group": "R-3m", "property": "Mössbauer parameters", "of": {"nucleus": "237Np"}, "method": {"name": "r²SCAN+rVV10", "program": "dft", "known_error": "In our tests its isomer shifts missed 6 measured ones by 6 mm/s on average, of a range of 92."}, "notes": ["The parameters are for atoms at rest. They are calculated with harder PAW data than usual. Velocities are for the γ ray of 59.54 keV. The coupling is eQVzz, for the ground level's tabulated quadrupole moment Q of +3886 mb (Stone, IAEA, INDC(NDS)-0833, 2021).", "The isomer shift is against NpAl₂, from the density at the nucleus by a straight line that is fitted to the measured shifts of 6 sites. So few sites, of which only one is in a metal, make the known error itself unsure. The one of Np(VI) was missed by 16 mm/s when it was left out of the fit. We haven't compared this nucleus's calculated couplings with measured ones.", "Spin–orbit coupling is left out, which can move the gradients at and beside Np and Te. In our tests it moved some heavy elements' by next to nothing, and Bi's in Bi₂Se₃ by over half.", "The gradients are those of the magnetic state, whose order, uneven filling of the orbitals or slight distortion can give a site a gradient or an asymmetry that the structure's symmetry forbids.", "The remaining notes are on the crystal's structure and ground state.", "A partly filled 5f shell has several states in r²SCAN, and a calculation can end in one that is up to 0.1 eV per atom above the lowest, with another gap and another ranking of the magnetic orders.", "The ground state's moments on neptunium are the spins alone, without the orbital moments that spin–orbit coupling brings. The real moments on neptunium, and their order, may be quite different, or they may vanish.", "With moments on an open 5f shell, the gap in r²SCAN+rVV10 was typically one to two thirds of HSE06's in our tests, both without spin–orbit coupling, which may narrow them.", "With spin–orbit coupling a gap in r²SCAN+rVV10 is usually too narrow, so it needn't be nearer the real one than the gap without.", "r²SCAN+rVV10 can choose the wrong magnetic order, or give one to a crystal that really has none."], "caution": "The crystal's structure or ground state is in some doubt; see the notes after the results.", "values": {"sites": {"Np": {"isomer_shift_mm_per_s": 27, "quadrupole_coupling_mm_per_s": null}}}, "structure": {"cell": {"a": 9.59, "c": 25.28}, "sites": [["Rb", "3a", 0, 0, 0], ["Rb", "9e", 0.5, 0, 0], ["Ac", "9d", 0.5, 0, 0.5], ["Np", "3b", 0, 0, 0.5], ["Te", "6c", 0, 0, 0.2397], ["Te", "18h", 0.1614, 0.8386, 0.5707]], "relaxed_in": "r²SCAN+rVV10", "starting_structure": "a calculated one from the Alexandria database"}, "ground_state": {"method": "r²SCAN+rVV10", "program": "dft", "energy_above_hull_meV_per_atom": 7, "magnetic_order": "ferromagnetic", "kind_of_order_is_decided_in_this_method": false}, "notes_on_the_results": {"notes": ["At Np the calculation gives a quadrupole coupling eQVzz of −6.46 mm/s, from Vzz = −3.30 along c and η = 0, with Vzz in 10²¹ V/m².", "No quadrupole coupling is given as a value, since the f shell may be partly filled, and this calculation can't be relied on for which of its orbitals are filled.", "No hyperfine field is given, since at Np it usually comes mostly from the 5f electrons' orbital moment, which needs spin–orbit coupling.", "The remaining notes are on the crystal's structure and ground state.", "The magnetic order is undecided, since the states that were compared may fill their orbitals differently."]}, "run_times": {"this_property": ["r²SCAN+rVV10 single point with electric field gradients (16 atoms, 4×4×4 k-mesh, spin-polarised, 800 eV cutoff): 3.9 min on 16 vCPUs (Intel Xeon)."]}}